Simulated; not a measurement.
{"formula": "Na5TiCl8", "space_group": "Cmmm", "property": "magnetic ground state among collinear orders", "method": {"name": "r²SCAN+U+rVV10 (U = 1.4 eV on Ti)", "program": "dft", "known_error": "On oxides and halides with a U in our tests, it told rightly whether a magnet has a net moment or is an antiferromagnet in 158 of 184, missed measured ordered moments by 0.3 μB on average, and gave an order to 10 of 11 that really have none. Its competing phases and elements may have used any of our builds. Put on one zero, their energies agreed within 0.13 meV per atom in nine of ten, but about one magnetic run in fifty ended in another state."}, "notes": ["The moments are spins alone, and a site's is that within a sphere whose radius is about 0.4 of its atom's shortest bond.", "In our tests on five chlorides and bromides, the gap in r²SCAN with a U was up to 1.5 eV too narrow.", "A U can give moments to a compound with one d electron that really has none, as it does the metal SrVO₃, and VO₂, whose ions really pair."], "caution": "Some of these results are doubtful; see the notes after them.", "values": {"magnetic_order": "ferromagnetic", "kind_of_order_is_decided_in_this_method": false, "net_moment_μB_per_formula_unit": 1.0, "magnetisation_T": 0.035, "site_moments_μB": {"Ti": 0.84}, "list_of_orders": [{"order": "spins opposed in all of the Ti–Ti pairs at 6.75 Å and all at 7.84 Å", "energy_meV_per_magnetic_atom": -0.3}, {"order": "spins opposed in all of the Ti–Ti pairs at 6.75 Å and none at 7.84 Å", "energy_meV_per_magnetic_atom": -0.3}, {"order": "spins opposed in half of the Ti–Ti pairs at 6.75 Å and all at 7.84 Å", "energy_meV_per_magnetic_atom": -0.1}, {"order": "spins opposed in half of the Ti–Ti pairs at 6.75 Å and none at 7.84 Å", "energy_meV_per_magnetic_atom": -0.1}, {"order": "parallel spins", "energy_meV_per_magnetic_atom": 0}]}, "structure": {"cell": {"a": 7.755, "b": 11.046, "c": 7.837}, "sites": [["Na", "2a", 0, 0, 0], ["Na", "8m", 0.25, 0.25, 0.2423], ["Ti", "2d", 0, 0, 0.5], ["Cl", "4i", 0, 0.2459, 0], ["Cl", "4j", 0, 0.2251, 0.5], ["Cl", "8o", 0.2242, 0, 0.2824]], "relaxed_in": "r²SCAN+U+rVV10 (U = 1.4 eV on Ti)", "starting_structure": "a calculated one, made by putting other elements into a structure from the Materials Project or the Crystallography Open Database and relaxing it with the learned potential PET-OMat"}, "ground_state": {"method": "r²SCAN+U+rVV10", "program": "dft", "energy_above_hull_meV_per_atom": 5}, "notes_on_the_results": {"notes": ["By their coarse meshes of k-points, the list's energies can be several meV off.", "The lowest orders that were compared lie within 1 meV per magnetic atom of each other, so in this method the crystal would order only below about 10 K, if at all, unless other pairs of spins couple more strongly.", "The magnetic order is undecided, since the lowest states are too close to rank with confidence. One of them has opposed spins and no net moment, and the values are for another.", "No state is clearly lower than this one, of those found from seven collinear starts. The list's distances and energies, per Ti, are from rougher runs with fewer k-points, on the structure relaxed from parallel spins. With the full k-points, and relaxed only where that promised a gain, the best other state lies 0.3 meV per Ti lower. That is so slight that parallel spins are shown by convention. The gap depends on the order: in r²SCAN+U+rVV10 and on the same k-points, another state, with opposed spins and no net moment, has a gap that is 0.13 eV wider. The list leaves out further states, from 0.0 up.", "The electrons with a U may settle in several states, and this is the lowest that a search found in this cell."]}}